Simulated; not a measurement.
{"formula": "Sr2InAl", "space_group": "P4/mmm", "property": "electric field gradients and quadrupole couplings", "method": {"name": "r²SCAN", "program": "dft", "known_error": "In our tests on 74 crystals, 83 quadrupole couplings of various elements lay typically 10% from the measured ones, and within 25% four times in five, though small ones can be far off."}, "notes": ["The gradients are for atoms at rest. Vzz is the tensor's principal value of largest size. A coupling is the size of eQVzz/h, for the isotope's tabulated quadrupole moment Q (Stone, IAEA, INDC(NDS)-0833, 2021).", "Spin–orbit coupling is left out, which can move the gradients at and beside In. In our tests it moved some heavy elements' by next to nothing, and Bi's in Bi₂Se₃ by over half."], "caution": "Some of these results are doubtful; see the notes after them.", "values": {"sites": {"Sr": {"Vzz_1e21_V_per_m2": -0.01}, "In": {"Vzz_1e21_V_per_m2": -1.41, "asymmetry": 0.0, "isotope": "115In", "quadrupole_coupling_size_MHz": 26.3, "highest_NQR_line_MHz": 4.38}, "Al": {"Vzz_1e21_V_per_m2": 0.21, "asymmetry": 0.0, "Vzz_axis": "along c", "isotope": "27Al", "quadrupole_coupling_size_MHz": 0.731, "highest_NQR_line_MHz": 0.219}}}, "structure": {"cell": {"a": 3.996, "c": 8.048}, "sites": [["Sr", "2g", 0, 0, 0.2568], ["In", "1c", 0.5, 0.5, 0], ["Al", "1d", 0.5, 0.5, 0.5]], "relaxed_in": "r²SCAN", "starting_structure": "a calculated one from the Alexandria database"}, "ground_state": {"method": "r²SCAN", "program": "dft", "energy_above_hull_meV_per_atom": 102, "magnetic_order": "none"}, "notes_on_the_results": {"notes": ["By Löwdin's projections, Al's p orbital along the axis of Vzz holds 0.68 electrons, and the two across it 0.70 each on average. These counts move charge from anions to cations, so they compare only between sites with like neighbours, and to about 0.03 electron. In our tests an imbalance of under 0.2 electron followed the gradient poorly.", "At Sr and In, a coarser mesh of k-points may change the gradient by up to a quarter, or by 0.04 × 10²¹ V/m² where it is small.", "At Sr the asymmetry comes out as 0.00, and 87Sr's coupling and highest NQR line as 0.072 and 0.012 MHz. Only Vzz is given as a value, and it shows only that the gradient is near zero, since in a metal so small a one may be mostly the k-mesh's noise."]}, "run_times": {"this_property": ["r²SCAN single point with electric field gradients (4 atoms, 7,938 k-points): 21 s on 16 vCPUs (Intel Xeon).", "r²SCAN single point with electric field gradients (4 atoms, 3,072 k-points): 23 s on 4 vCPUs (Intel Xeon).", "r²SCAN single point (4 atoms, 1,690 k-points): 22 s on 4 vCPUs (Intel Xeon).", "Together these used 8.6 vCPU-minutes."]}}